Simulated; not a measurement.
{"formula": "ScInS2", "space_group": "R-3m", "property": "effective masses", "method": {"name": "r²SCAN without spin–orbit coupling or phonons, as the bare bands' conductivity masses, averaged over each edge's carriers at 300 K", "program": "The DFT code and BoltzTraP2 26.3.1", "known_error": "In our tests against HSE06 with spin–orbit coupling, r²SCAN's mean masses were 8% off for the electrons of 12 semiconductors and 13% off for the holes of nine, which were mostly too light."}, "notes": ["A carrier's mass is the harmonic mean over directions.", "The distance to the next band is the least at one k-point, among the states within 0.1 eV of the edge.", "Coordinates of k are in the reciprocal axes of the conventional cell."], "caution": "The crystal's structure or ground state is in some doubt; see the notes after the results.", "values": {"electron_mass_mₑ": 0.86, "electron_masses_by_direction_mₑ": {"in the ab plane": 0.85, "along c": 0.88}, "electron_density_of_states_mass_mₑ": 1.9, "effective_density_of_conduction_states_at_300_K_per_cm3": 6.5e+19, "conduction_bottom_at": "zone-boundary point k = (0, 0.5, 1)", "distance_to_the_next_conduction_band_eV": 0.3, "hole_mass_mₑ": 0.31, "hole_masses_by_direction_mₑ": {"in the ab plane": 0.71, "along c": 0.15}, "hole_density_of_states_mass_mₑ": 0.41, "effective_density_of_valence_states_at_300_K_per_cm3": 6.6e+18, "valence_top_at": "zone-boundary point k = (0, 0, 1.5)", "distance_to_the_next_valence_band_eV": 1.35}, "structure": {"cell": {"a": 3.753, "c": 22.289}, "sites": [["Sc", "3a", 0, 0, 0], ["In", "3b", 0, 0, 0.5], ["S", "6c", 0, 0, 0.2691]], "relaxed_in": "r²SCAN", "starting_structure": "a calculated one from the Alexandria database"}, "ground_state": {"method": "r²SCAN", "program": "dft", "energy_above_hull_meV_per_atom": 49, "magnetic_order": "none"}, "notes_on_the_results": {"notes": ["The remaining notes are on the crystal's structure and ground state.", "Another structure of this formula, one built by analogy with a form of TlScS₂, in space group P6_3/mmc, lies 7 meV per atom below the crystal.", "At its size, the gap in r²SCAN is typically 20 to 40% too narrow, by our tests, and can be under half the real one."]}, "run_times": {"this_property": ["r²SCAN single point with band energies, 6 runs (4 atoms, 256 k-points): from 9 s (bands at 80 k-points) to 12 s (bands at 320 k-points) on 4 vCPUs (AMD EPYC), summing to 59 s.", "BoltzTraP2, band interpolation and Boltzmann transport (4 atoms, 3 bands, 660 irreducible k-points): 45 s on 4 vCPUs (Intel Xeon).", "Together these used 6.9 vCPU-minutes."]}}